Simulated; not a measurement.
{"formula": "AgPdSn2F11", "space_group": "C2/m", "property": "electronic permittivity and Born charges", "method": {"name": "HSE06 perturbation theory, with the ions held, on the structure from r²SCAN, in its magnetic order", "program": "dft", "known_error": "In our tests of HSE06 on 15 magnetic insulators, beside four in which it gave no value or didn't finish, the electronic permittivity was typically 6% from the measured one, and no crystal's mean error was much over 10%, except in two compounds of Eu, whose values were 20 and 51% too high, but no tested crystal had a moment on a 4d or 5d metal."}, "notes": ["The indices and the reflectance, at normal incidence, hold well below the gap and above the vibrations, and the polarisability is by Clausius and Mossotti's relation. A single permittivity is a mean over directions, and the single index and the reflectance follow from the mean electronic permittivity. The principal indices are listed lowest first, and the birefringence is their spread.", "Tensors have x along a and y in the plane of a and b, and a Born tensor is that of the atom at its site's listed position, with a row for each direction of the field. An element's sites are numbered in the structure's order.", "The values leave out spin–orbit coupling.", "The remaining notes are on the crystal's structure and ground state.", "r²SCAN can choose the wrong magnetic order, or give one to a crystal that really has none."], "caution": "Some of these results are doubtful; see the notes after them.", "structure": {"cell": {"a": 9.207, "b": 6.917, "c": 7.738, "beta": 114.21}, "sites": [["Ag", "2a", 0, 0, 0], ["Pd", "2c", 0, 0, 0.5], ["Sn", "4i", 0.491, 0, 0.7629], ["F", "2d", 0, 0.5, 0.5], ["F", "4g", 0, 0.336, 0], ["F", "4i", 0.2587, 0, 0.666], ["F", "4i", 0.2802, 0, 0.1246], ["F", "8j", 0.0234, 0.215, 0.3084]], "relaxed_in": "r²SCAN", "starting_structure": "a calculated one from the Open Quantum Materials Database"}, "values": {"electronic_permittivity": 2.4, "refractive_index": 1.55, "principal_refractive_indices": [1.537, 1.551, 1.558], "birefringence": 0.021, "reflectance_below_the_gap": 0.046, "electronic_polarisability_Å3_per_formula_unit": 17.1, "electronic_permittivity_tensor": [[2.42, 0, 0.03], [0, 2.41, 0], [0.03, 0, 2.37]], "born_charges_e": [{"site": "Ag", "mean": 1.37, "tensor": [[1.31, 0, 0.05], [0, 1.56, 0], [0.08, 0, 1.23]]}, {"site": "Pd", "mean": 2.51, "tensor": [[2.46, 0, 0.08], [0, 2.57, 0], [-0.07, 0, 2.48]]}, {"site": "Sn", "mean": 4.22, "tensor": [[3.85, 0, -0.36], [0, 4.37, 0], [-0.27, 0, 4.44]]}, {"site": "F1", "mean": -1.14, "tensor": [[-0.86, 0, 0.48], [0, -0.76, 0], [0.6, 0, -1.79]]}, {"site": "F2", "mean": -1.2, "tensor": [[-0.78, 0, 0.43], [0, -1.27, 0], [0.35, 0, -1.54]]}, {"site": "F3", "mean": -1.11, "tensor": [[-1.79, 0, -0.56], [0, -0.64, 0], [-0.54, 0, -0.9]]}, {"site": "F4", "mean": -0.95, "tensor": [[-1.33, 0, -0.27], [0, -0.69, 0], [-0.29, 0, -0.83]]}, {"site": "F5", "mean": -1.16, "tensor": [[-0.7, -0.22, 0.23], [-0.21, -1.72, 0.43], [0.23, 0.46, -1.07]]}]}, "ground_state": {"method": "r²SCAN", "program": "dft", "energy_above_hull_meV_per_atom": 23, "magnetic_order": "antiferromagnetic"}, "notes_on_the_results": {"notes": ["Where the gap without exact exchange is narrow or closed, as it is here, HSE06's electronic permittivity can be far off.", "The structure's stability wasn't tested in HSE06. In r²SCAN a vibration at Γ is imaginary, at 38i cm⁻¹.", "The remaining notes are on the crystal's structure and ground state.", "Without a U, the gap in r²SCAN of a compound with moments on an open d shell can be several times too narrow."]}, "run_times": {"this_property": ["HSE06 single point (30 atoms, 24 k-points, spin-polarised): 1.9 min on 16 vCPUs (AMD EPYC).", "HSE06 DFPT permittivity and Born charges with their ground state (30 atoms, 24 k-points, further k-points of its own for the field's response, spin-polarised): 17 min on 32 vCPUs (AMD EPYC).", "Together these used 9.8 vCPU-hours."]}}